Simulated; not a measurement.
{"formula": "Ti4Ge3Si", "space_group": "P2_1/m", "property": "a calculation that gave no result", "of": {"calculation": "a search for hops in a learned potential", "settings": {"ion": "Ti", "by": "interstitial"}}, "method": {"name": "a search for hops in a learned potential, for the crystal as relaxed in r²SCAN", "program": "UPET 0.3.1, and the DFT code"}, "structure": {"cell": {"a": 5.078, "b": 3.701, "c": 13.306, "beta": 90.22}, "sites": [["Ti", "2e", 0.1244, 0.25, 0.3367], ["Ti", "2e", 0.1334, 0.25, 0.8349], ["Ti", "2e", 0.3629, 0.25, 0.5926], ["Ti", "2e", 0.3672, 0.25, 0.0892], ["Ge", "2e", 0.6518, 0.25, 0.7735], ["Ge", "2e", 0.8376, 0.25, 0.5248], ["Ge", "2e", 0.8414, 0.25, 0.0261], ["Si", "2e", 0.6491, 0.25, 0.2731]], "relaxed_in": "r²SCAN", "starting_structure": "an ordered model of a disordered alloy, made by putting other elements into a structure from the Materials Project or the Crystallography Open Database and relaxing it with the learned potential PET-OMat"}, "ground_state": {"method": "r²SCAN", "program": "dft", "energy_above_hull_meV_per_atom": 32, "magnetic_order": "none"}, "notes_on_the_results": {"notes": ["No barrier is given for interstitial Ti, since the search in the learned potential failed to reach the saddle of a hop that may decide the barrier, and a second search, in PET-OMat, gave no sound path either. So DFT had no sound path to calculate. The search ran in the learned potential PET-MAD, in a supercell of 64 atoms that repeats every 9.0 Å, with the crystal's lattice held. The interstitial and its saddles were then relaxed again in a cell of 256 atoms (16.7 Å), whose energies are given. The interstitial can rest in several forms. Form A is at (0.71, 0.25, 0.24), with 1 Si at 2.40 Å, 4 Ti at 2.57 to 2.70 Å and 3 Ge at 2.59 to 2.67 Å (1 atom of Si has moved 1.9 Å). Form B, which is 0.02 eV higher, is at (0.23, 0.75, 0.02), with 4 Ge at 2.41 to 2.63 Å and 4 Ti at 2.49 to 2.70 Å (1 atom of Ge has moved 1.7 Å). Form C, which is 0.21 eV higher, is at (0.74, 0.25, 0.47), with 3 Ge at 2.43 to 2.75 Å, 4 Ti at 2.46 to 2.71 Å and 1 Si at 2.55 Å (1 atom of Ge has moved 1.6 Å). Form D, which is 0.35 eV higher, is at (0.52, 0.03, 0.43), with 1 Ti at 1.99 Å, 2 Ge at 2.42 Å and 1 Si at 2.47 Å. Energies are counted from the interstitial's lowest form. The interstitial's lowest hops are one from form D to form D, of 1.61 Å along b, with its saddle at 0.64 eV; one from form C to form C, in which 2 atoms move together, by 2.11 and 2.11 Å, at 0.75 eV; one from form C to form D, of 1.46 Å, at 0.75 eV; one from form D to form D, of 1.83 Å, at 0.89 eV; one from form D to form D, in which 2 atoms move together, by 2.42 and 1.24 Å, at 0.90 eV. Of 40 candidate hops, 15 were followed to a saddle. As the potential relaxes them, without DFT, the hops that it followed to a saddle cross the crystal along b at 0.75 eV, which is at best an upper limit. That figure doesn't count as a value. Halfway along, and roughly relaxed by the potential in the smaller cell, 2 hops whose saddles weren't reached lie at 0.34 eV and 0.38 eV. The search broke down there, so that is no result. Their bands had their highest images at 28.43 eV and 42.30 eV when given up, which is no result either. The search was then repeated with PET-OMat as the potential. As the potential relaxes them, without DFT, the hops that it followed to a saddle cross the crystal along b at 0.70 eV, which is at best an upper limit. That figure doesn't count as a value. Halfway along, and roughly relaxed by the potential in the smaller cell, one hop whose saddle wasn't reached lies at 0.43 eV. The search broke down there, so that is no result. Its band had its highest image at 32.68 eV when given up, which is no result either. Every barrier, place, length and energy here, but the perfect crystal's, comes from structures that the learned potential relaxed and DFT didn't. Fixed settings of the search for hops, unless a run says otherwise: BFGS relaxes the defect's forms to 0.015 eV/Å or for 150 steps, whichever comes first. A band starts with 5 to 9 images between its ends, and has springs of 1 eV/Å² and the improved tangent. FIRE moves it to 0.3 eV/Å or for 25 steps, and then, with its top image climbing and looser limits for the others, to 0.04 eV/Å or for 80 steps. A band that passes a resting place is split there. A top image that hasn't settled is then moved on its own, by BFGS. A hop is given up if its ends relax to other places, if over 0.12 eV/Å is left on its top image, or if an atom jumps over 2.2 Å between images. In a larger cell BFGS relaxes each form and saddle to 0.01 eV/Å or for 110 steps, with a saddle kept from moving along its band. Any band still running 120 minutes into the search is stopped, and so is any relaxation at 180 minutes. Within one search, any second potential only recalculates the energies, with no atom moved, and its figures aren't given here."]}, "run_times": {"this_calculation": ["The learned potential PET-MAD, relaxations and nudged elastic bands for an interstitial's hops (65 atoms, at least 15 paths, minima and saddles relaxed again with 257 atoms): 69 min on 16 vCPUs (Intel Xeon).", "The learned potential PET-OMat, relaxations and nudged elastic bands for an interstitial's hops (65 atoms, at least 10 paths, minima and saddles relaxed again with 257 atoms): 60 min on 16 vCPUs (AMD EPYC).", "Together these used 35 vCPU-hours."]}}